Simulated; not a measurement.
{"property": "capture of carriers at a defect's level", "host": "Hf₀.₅Zr₀.₅O₂ in hafnia's polar orthorhombic form, with Hf and Zr in alternate (001) planes", "formula": "HfZrO4", "space_group": "Pc", "defect": "N on a site of O next to Si on a site of Hf", "symbol": "N_O–Si_Hf", "level": "(+3/+2)", "lies_on": "site 3 of O's 4 kinds (2 Hf and 2 Zr at a mean 2.19 Å in the crystal)", "method": "Every value is calculated by DFT, and not measured, in our plane-wave PAW DFT code. Each is under its method's name: the screened hybrid HSE06; DD-r²SCAN, which is r²SCAN with a share of 1/ε∞ = 0.205 of unscreened exact exchange; the middle-range hybrid HISS; or plain r²SCAN, whose gap is too narrow. The cell has 144 sites, on r²SCAN's lattice, with one mean-value k-point and smooth cutoffs centred on 510 eV (HSE06 and HISS) and 540 eV (DD-r²SCAN and r²SCAN). Each charge's start came from a search of many sites, shapes and spins in r²SCAN and HSE06, on an earlier build. HSE06 relaxed those starts. To find two states that a downhill path joins, one charge's structure is then given the other charge and relaxed. Each method relaxed both states at those spins, and followed each along the line through the minima, with closed shells kept unpolarised. Lower electronic states were searched for at both minima's structures, and not at the other points. The points take a looser SCF tolerance than the default, which moved a test's energy by under 0.2 meV. Where the carrier leaves its orbital on the defect, the difference of the two curves is extended as a straight line. Levels have Kumagai and Oba's correction (Phys. Rev. B 89, 195205), and count from that method's own band edges. The ions beyond the cell are added, as a second vibration that a point charge displaces, to the relaxation energies, Huang–Rhys factors, light, barriers and cross-sections. Cross-sections follow Alkauskas, Yan and Van de Walle (Phys. Rev. B 90, 075202), on each method's anharmonic curves. All take HSE06's electron–phonon coupling with the bands within 26 meV of the edge, uncorrected for the cell's charge, and a point charge's Sommerfeld factor at HSE06's harmonic mean mass. That analysis is by our own code. There is no spin–orbit coupling, dispersion term, vibrational entropy or narrowing of the gap by vibrations.", "lab_check": {"result": "This kind missed most of the marks that were set before it was compared with measurements. Only its levels passed. The figures are HSE06's, mostly for Si, Ge and GaN, and no gate oxide or silicon nitride was checked.", "levels": "Passed in HSE06 and DD-r²SCAN, and missed in the other two. 55 of 57 were found, and missed by 0.13 eV on average (10% of the gap), and by up to 0.67. DD-r²SCAN's missed by 0.13, HISS's by 0.18 and r²SCAN's by 0.28. Differences within a host missed by 0.14 eV, which is 90% of their mean size, though those over 0.2 eV had the right sign in 93% of pairs. The only three in oxides (Ga₂O₃ and ZnO) were all about 0.4 eV too shallow (34 to 71% of their depth). HSE06's gaps of GaN and AlN are 8% too narrow, and the other hybrids' 5 to 16% too wide. Oxides' gaps may be further off.", "relaxation_energies": "Missed. 20 were too large by 0.17 eV on average (53% of the measured mean), as an offset and not a factor, and the other hybrids' were larger still. In GaN about 0.07 eV of that comes from how the measured ones are defined. Changes within a host were good to 28%, and those over 0.1 eV had the right sign in 96% of pairs. Ten phonon energies were 37% too low, largely as they leave out the ions beyond the cell.", "light": "Missed. All 16 energies were too low, by 0.45 eV on average (17%; DD-r²SCAN's missed by 12% and HISS's by 11%) and by up to 1.3 in ZnO, though changes over 0.2 eV within a host all had the right sign. Ten widths in GaN were within 11% on average, but their order was unreliable.", "cross_sections": "Missed badly. 30 of 44 got a value. The 16 that release under three times their relaxation energy were off by a median factor of 10, and by up to 10⁵. The other 14 were off by a median factor of about 6,000, and by up to 10¹⁰ or more, nearly all too low, as were all 7 at attractive centres.", "barriers": "Missed. The cross-sections' own had a value for only 11, which missed by 0.02 eV on average, or as much as their size. Of the 16 classical barriers on the curves, 8 were under 0.1 eV, and the rest were 0.12 to 2.3 eV. So a high barrier or a small cross-section here doesn't show that the real capture is slow."}, "known_error": "A random sample, of 69 levels of 25 defects, was repeated in HSE06 in a cell about twice as large, at one k-point. In gaps over 2 eV the levels moved by 0.3% of the gap on average, the relaxation energies by 1.5% of their mean and the barriers by 5% of theirs. In narrower gaps those were 1.3%, 7% and 27%, the last mostly in a few cases. Cross-sections typically moved under twofold, but at worst by over 10⁵ (in Ge). By the later, fuller set of those repeats, about one in nine distances between the minima, and one in seven Huang–Rhys factors, moved by 10% or more. Searching 26 crossings in all coordinates changed their barriers by about 20% of their mean, and lowered 5 by over 0.1 eV. In a small cell, VASP's HSE06 repeated 172 sums of the two relaxation energies to 0.3% of their mean in the wider gaps, and to 0.5% in the narrower. In one more it ended in another electronic state, and was 55% higher. A barrier that rests on an extended curve is rough. Searching 61 defects again, with three times the random moves, found a lower state at 7 of their 183 stable charges (4%).", "definitions": "Q is the mass-weighted distance along the straight line from the higher charge's minimum (x = 0) to the lower's (x = 1). A charge's relaxation energy is its energy at the other's structure above its own minimum. Its phonon energy is from the cell's curvature along Q about that minimum, and its Huang–Rhys factor counts the phonons in its relaxation. A barrier on the curves is the least classical energy at which the two states meet, with the carrier at its band's edge. Tunnelling or a crossing off the line can make a real activation energy far lower, and a repulsive centre's field adds to it. Marcus's is (released − λ)²/4λ, for the mean relaxation energy λ, where the two are within twofold. A capture is inverted if it releases more than the final charge's relaxation energy. Light's energies are vertical ones, between the level and that band's edge. They're given where they lie in the gap and both charges keep the carrier on the defect, and don't show that it glows. A width is at half height, for a Gaussian. It takes one vibration along the line for all those in the cell, and so is narrower than they would give wherever soft and stiff ones both take part. A cross-section is for direct capture by many phonons alone, into one final structure, and is the coefficient over √(3kT/m), with the density-of-states mass. It leaves out capture through excited or hydrogen-like states, other vibrations, Auger capture and light, so a real one can be far larger. The carrier is taken to be in its band, though many oxides trap holes by themselves. A host's atom between the sites, with an empty site beside it, has sometimes just swung aside by about 1 Å, with its bonds whole. A small v is a vacancy.", "notes_with_values_in_HSE06_unless_they_name_another_method": ["In this host HSE06 traps a hole with no defect, about 0.35 eV from its band's edge. So a defect binds one only by as much as its level is deeper than that.", "Some of these results are doubtful; see the notes after them."], "band_gap_eV": {"HSE06": 5.62, "DD-r²SCAN": 6.33, "HISS": 6.49, "r²SCAN": 4.47}, "level_above_valence_band_eV": {"HSE06": 2.0, "DD-r²SCAN": 2.13, "HISS": 2.48, "r²SCAN": 1.02}, "distance_between_the_minima_u½Å": {"HSE06": 5.97, "DD-r²SCAN": 5.88, "HISS": 5.99, "r²SCAN": 5.71}, "longest_move_of_an_atom_Å": {"HSE06": 0.72, "DD-r²SCAN": 0.71, "HISS": 0.75, "r²SCAN": 0.64}, "part_of_each_relaxation_energy_from_ions_beyond_the_cell_eV": 0.29, "states": [{"charge": 3, "net_spin_μB": 0, "structure_in_HSE06": "One Si lies between the sites, with 4 O at 1.66 to 1.90 Å and 1 N at 1.89 Å. One N lies 0.95 Å from a 7-fold site of Hf, with 2 O at 1.42 to 1.44 Å, 1 Si at 1.89 Å and 1 Zr at 2.72 Å. A 4-fold site of O is empty, 3.13 Å from the Si and 1.47 Å from the N. Those two atoms are 1.89 Å apart.", "relaxation_energy_eV": {"HSE06": 2.0, "DD-r²SCAN": 1.98, "HISS": 2.31, "r²SCAN": 1.45}, "phonon_energy_meV": {"HSE06": 53, "DD-r²SCAN": 52, "HISS": 59, "r²SCAN": 44}, "Huang_Rhys_factor": {"HSE06": 36.0, "DD-r²SCAN": 36.0, "HISS": 38.0, "r²SCAN": 30.0}}, {"charge": 2, "net_spin_μB": 1, "structure_in_HSE06": "One Si lies 0.65 Å from a 7-fold site of Hf, with 3 O at 1.64 to 1.65 Å and 1 N at 1.81 Å. One N lies between the sites, with 1 O at 1.35 Å, 1 Si at 1.81 Å and 1 Zr at 2.38 Å. A 4-fold site of O is empty, 2.78 Å from the Si and 1.32 Å from the N. Those two atoms are 1.81 Å apart.", "relaxation_is_a_rough_one_from_an_extended_curve_in": "HSE06, DD-r²SCAN, HISS and r²SCAN", "relaxation_energy_eV": {"HSE06": 4.56, "DD-r²SCAN": 4.43, "HISS": 5.28, "r²SCAN": 3.83}, "phonon_energy_meV": {"HSE06": 36, "DD-r²SCAN": 37, "HISS": 38, "r²SCAN": 36}, "Huang_Rhys_factor": {"HSE06": 120.0, "DD-r²SCAN": 120.0, "HISS": 130.0, "r²SCAN": 100.0}}], "electron_capture": {"reaction": "N_O–Si_Hf(+3) + e⁻ → N_O–Si_Hf(+2)", "centre": "attractive", "energy_released_eV": {"HSE06": 3.62, "DD-r²SCAN": 4.2, "HISS": 4.02, "r²SCAN": 3.45}, "barrier_rests_on_an_extended_curve_in": "HSE06, DD-r²SCAN, HISS and r²SCAN", "barrier_on_the_curves_eV": {"DD-r²SCAN": 0.01, "r²SCAN": 0.02}, "absorbed_light_that_frees_the_carrier_eV": {"HSE06": 5.62, "DD-r²SCAN": 6.18, "HISS": 6.33}, "doubts_on_the_cross_section": "A value over 2.4e-14 cm² passes what s-wave scattering allows at 300 K, so it only shows that the capture is very fast.", "direct_multiphonon_cross_section_at_300_K_cm²": {"HSE06": 2.9e-14, "DD-r²SCAN": 6.2e-13, "HISS": 5.1e-15, "r²SCAN": 3.7e-13}, "its_range_among_the_hybrids_in_decades": 2.1, "in_HSE06": {"coupling_eV_per_u½Å": 0.019, "coupling_taken_at": "N_O–Si_Hf(+2)", "Sommerfeld_factor_at_300_K": 28.0, "coefficient_at_300_K_cm³_per_s": 2.6e-07, "cross_section_cm²": {"150 K": 2.2e-14, "450 K": 3.8e-14}, "its_activation_energy_near_300_K_eV": 0.02}}, "hole_capture": {"reaction": "N_O–Si_Hf(+2) + h⁺ → N_O–Si_Hf(+3)", "centre": "repulsive", "energy_released_eV": {"HSE06": 2.0, "DD-r²SCAN": 2.13, "HISS": 2.48, "r²SCAN": 1.02}, "barrier_on_the_curves_eV": {"HSE06": 0.0, "DD-r²SCAN": 0.01, "HISS": 0.01, "r²SCAN": 0.09}, "emitted_light_eV": {"DD-r²SCAN": 0.15, "HISS": 0.17}, "no_cross_section": "No usable electron–phonon coupling was obtained."}, "agreement_between_methods": {"the_level_lies": {"in the gap's lower half": "HSE06, DD-r²SCAN, HISS and r²SCAN"}, "the_lower_barrier_on_the_curves_is": {"the hole's": "HSE06 and HISS", "neither, within 0.05 eV or both too high": "DD-r²SCAN", "the electron's": "r²SCAN"}, "the_electron's_capture_is": {"not inverted": "HSE06, DD-r²SCAN, HISS and r²SCAN"}, "the_hole's_capture_is": {"inverted": "HSE06, DD-r²SCAN and HISS", "not inverted": "r²SCAN"}, "range_of_λ_among_the_hybrids_as_percent_of_its_mean": 17}, "atoms_in_HSE06": {"orbital_that_takes_the_carrier": "By Löwdin's projections at x = 0.43 and one k-point, which can make like atoms differ, it has 50% on N1 (mostly p), 22% on O2 (mostly p) and 10% on O1 (mostly p), and 1% on the half of the atoms that is furthest from the defect.", "bonds_and_near_distances_that_change_most_Å_from_+3_to_+2": ["O2–N1 1.444 → 2.509", "Zr5–O2 2.934 → 2.181", "O6–Si1 1.898 → 2.646", "Zr2–N1 2.723 → 2.385", "O2–Zr4 2.267 → 2.104", "Zr3–O6 2.297 → 2.161"], "columns": "atom | place at x = 0, in Å from the defect's middle | move to x = 1, in Å | moments at x = 0 and 1, in μB | Bader charges likewise", "nearest_atoms": ["Si1 | -1.02 -0.90 0.94 | 0.24 0.18 -0.21 | 0.00 0.03 | 3.27 3.26", "N1 | 0.41 -0.10 0.01 | 0.07 -0.12 -0.45 | 0.00 0.61 | -0.34 -0.70", "O1 | 1.30 -1.16 -0.31 | 0.02 -0.12 -0.17 | 0.00 0.22 | -0.93 -0.85", "O2 | 1.00 0.68 1.07 | -0.11 0.42 0.58 | 0.00 0.06 | -0.96 -1.34", "O3 | -1.34 -1.96 -0.30 | -0.02 0.02 0.09 | 0.00 0.02 | -1.54 -1.56", "O4 | 0.04 -1.41 2.13 | 0.00 0.03 -0.13 | 0.00 0.00 | -1.52 -1.55", "O5 | -1.75 0.52 1.49 | 0.02 -0.07 -0.07 | 0.00 0.00 | -1.54 -1.56", "O6 | -2.35 -1.85 1.91 | -0.20 -0.23 0.25 | 0.00 0.00 | -1.49 -1.37", "Zr1 | -0.90 2.04 -2.23 | -0.01 0.00 -0.04 | 0.00 0.00 | 2.73 2.72", "Zr2 | 1.92 -0.41 -2.24 | 0.01 0.04 -0.10 | 0.00 0.01 | 2.72 2.70", "O7 | 0.81 1.04 -3.27 | -0.02 0.01 -0.08 | 0.00 0.00 | -1.40 -1.40", "Hf1 | 2.38 2.16 0.39 | -0.10 -0.08 0.06 | 0.00 0.01 | 2.75 2.76", "O8 | 3.11 0.75 -0.96 | -0.03 -0.03 0.00 | 0.00 0.00 | -1.39 -1.39", "O9 | 1.24 3.53 -0.52 | 0.00 0.00 0.03 | 0.00 0.00 | -1.38 -1.39", "Zr3 | -0.77 -3.16 2.93 | -0.04 0.04 -0.04 | 0.00 0.00 | 2.75 2.76", "Zr4 | 1.93 -0.40 2.84 | -0.05 0.08 0.01 | 0.00 0.00 | 2.76 2.75", "Zr5 | -0.86 2.06 2.88 | 0.14 -0.07 -0.06 | 0.00 0.00 | 2.75 2.76"]}, "curves_in_HSE06": {"columns": "x | Q in u½Å | the cell's energy in eV above its own minimum, of N_O–Si_Hf(+3) | of N_O–Si_Hf(+2). Brackets mark a point that the curve leaves out, as one charge's electrons are changing their state there or before it, and a dash one that wasn't obtained.", "points": ["-0.35 | -2.09 | 2.650 | (5.908)", "-0.28 | -1.66 | 1.441 | (4.702)", "-0.20 | -1.18 | 0.621 | (3.882)", "-0.15 | -0.90 | 0.326 | (3.587)", "0.00 | 0.00 | 0.000 | (3.237)", "0.14 | 0.85 | 0.152 | (3.093)", "0.29 | 1.71 | 0.436 | 2.399", "0.43 | 2.56 | 0.715 | 1.571", "0.57 | 3.41 | 0.956 | 0.902", "0.71 | 4.27 | 1.177 | 0.414", "0.86 | 5.12 | 1.413 | 0.108", "1.00 | 5.97 | 1.713 | 0.000", "1.16 | 6.96 | 2.211 | 0.163", "1.31 | 7.84 | 2.877 | 0.627", "1.45 | 8.69 | 3.807 | 1.431", "1.59 | 9.51 | 5.086 | 2.635"]}, "host_crystal": {"primitive_cell_Å": ["0.0000 5.0511 0.0000", "-0.0077 0.0000 5.0781", "5.2654 0.0000 -0.0080"], "supercell_matrix": [[-2, 1, -1], [1, -2, -1], [-1, -2, 1]], "nearest_image_Å": 12.5, "means_over_directions_in_r²SCAN": {"optical_permittivity": 4.88, "static_permittivity": 23.6, "mean_longitudinal_optical_phonon_meV": 83}, "masses_of_one_band_and_valley_in_HSE06": {"electron": {"density_of_states": 1.8, "harmonic_mean": 1.8}, "hole": {"density_of_states": 2.5, "harmonic_mean": 1.7}}}, "notes_on_the_results": {"notes_with_values_in_HSE06_unless_they_name_another_method": ["This N_O–Si_Hf(+3) lies 0.14 eV above the lowest that was found at that charge, which lies on site 2 of O's 4 kinds (2 Hf and 1 Zr at a mean 2.11 Å in the crystal). The level between the two charges' lowest states, which needs a change of site, is at 2.14 eV from the valence band's edge.", "In N_O–Si_Hf(+3), Si has left its site.", "In N_O–Si_Hf(+2), N has left its site.", "In HSE06, DD-r²SCAN, HISS and r²SCAN an atom moves by over 0.6 Å, so one straight vibration describes the change only roughly."]}, "run_times": ["HSE06 relaxation and search for lower electronic states in our DFT code, 4 runs (144 atoms): 31 to 43 s each on one H100.", "HSE06 in our DFT code: both charges' relaxations, the points of both curves, and the searches for lower electronic states (144 atoms): 287 s on one H100.", "HSE06 relaxation of the perfect supercell, and band edges in the primitive cell, in our DFT code (144 atoms): 24 s on one H200.", "HSE06 electron–phonon couplings with the band edges in our DFT code (144 atoms): 99 s on one H100.", "DD-r²SCAN in our DFT code: both charges' relaxations, the points of both curves, and the searches for lower electronic states (144 atoms): 346 s on one H100.", "DD-r²SCAN relaxation of the perfect supercell, and band edges in the primitive cell, in our DFT code (144 atoms): 24 s on one H200.", "HISS in our DFT code: both charges' relaxations, the points of both curves, and the searches for lower electronic states (144 atoms): 362 s on one H100.", "HISS relaxation of the perfect supercell, and band edges in the primitive cell, in our DFT code (144 atoms): 34 s on one H200.", "r²SCAN in our DFT code: both charges' relaxations, the points of both curves, and the searches for lower electronic states (144 atoms): 1,455 s on 32 vCPUs (AMD EPYC 9755).", "r²SCAN relaxation of the perfect supercell, and band edges in the primitive cell, in our DFT code (144 atoms): 17 s on 32 vCPUs (AMD EPYC)."]}